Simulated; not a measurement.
{"formula": "Y2Cu2In", "space_group": "P4/mbm", "property": "surface energy and work function", "of": {"face": "(1 1 0)", "terminations": ["half a plane of Y, with 2 In at 0.81 Å beneath it as cut", "half a plane of Y, with Cu at 0.58 Å beneath it as cut"]}, "method": {"name": "r²SCAN on a slab", "program": "dft", "known_error": "In our r²SCAN tests, work functions were 0.2 eV too low on average and up to 0.7 (37 faces of 16 crystals), and five elements' mean surface energies within 21% of measurement; compounds' are untested."}, "notes": ["The surface stress is rough: in our test on one face of a metal, it went from 0.8 to 1.9 N/m with the mesh and the thickness.", "The cut leaves half of one plane on each side, and a face that ends in a whole plane can have very different values.", "The slab's two sides differ, so its energy and stress are their means, and any pair of numbers is in the order of the terminations.", "The slab is bare and stoichiometric. A learned potential (PET-OMat) chose its cut and starting positions, from which r²SCAN relaxed it, with its middle held. A reconstruction may have been missed, and no other thickness was tried."], "values": {"mean_surface_energy_J_per_m2": 1.36, "work_function_eV": [3.86, 3.62], "mean_tensile_surface_stress_averaged_over_directions_N_per_m": 0.8, "outer_atoms_move_out_from_slab_middle_A": [{"Y": -0.17}, {"Y": -0.23}]}, "structure": {"cell": {"a": 7.501, "c": 3.747}, "sites": [["Y", "4g", 0.174, 0.674, 0], ["Cu", "4h", 0.3808, 0.8808, 0.5], ["In", "2b", 0, 0, 0.5]], "relaxed_in": "r²SCAN", "starting_structure": "a calculated one from the Materials Project", "slab": {"atoms": 60, "thickness_A": 15.9, "surface_cell": {"a": 3.75, "b": 21.22, "gamma": 90.0}}}, "ground_state": {"method": "r²SCAN", "program": "dft", "energy_above_hull_meV_per_atom": 0, "magnetic_order": "none"}, "notes_on_the_results": {"notes": ["The cut breaks 15.1 Y–In (3.35 Å), 12.6 Y–Cu (2.88 to 2.92 Å), 10.1 Cu–In (2.99 Å) and 1.3 Y–Y (3.69 Å) bonds per nm², for the two new faces together.", "Another cut of this face gives 1.33 J/m², as the mean of its two sides.", "Another cut of this face gives 1.36 J/m²."]}, "run_times": {"this_property": ["The learned potential PET-OMat, first guess at the structure, which DFT may not use (10 atoms): 9 s on 4 vCPUs (AMD EPYC).", "The learned potential PET-OMat, screening and relaxations of candidate slabs, 3 runs (at most 112 atoms): from 27 s (1 face) to 3.6 min (10 faces) on 16 vCPUs, summing to 4.6 min.", "r²SCAN relaxation in a fixed cell, 5 runs (cell with vacuum, 5 steps): from 55 s (20 atoms, 50 k-points) to 4.6 min (60 atoms, 20 k-points) on 16 vCPUs (AMD EPYC), summing to 9.4 min.", "r²SCAN single point, 9 runs: from 17 s (10 atoms, 1,080 k-points) to 3.6 min (60 atoms, 45 k-points, cell with vacuum) on 16 vCPUs (AMD EPYC), summing to 11 min.", "Together these used 6.8 vCPU-hours.", "These runs were for 5 cuts of its faces together."]}}